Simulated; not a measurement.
{"title": "Surface group's replacement, on amorphous InGaZnO₄ with 6.9 OH per nm²: HCOOH replaces a surface OH with O₂CH, releasing H₂O", "sort": "surface group's replacement", "process": "Steps of this sort occur in a surface's treatment before or during atomic layer deposition. These molecules and this surface are one of many combinations that were calculated for comparison, and need not be a working process.", "equation": "OH* + HCOOH → O₂CH* + H₂O", "notation": "A star marks what is bound to the surface.", "surface": "amorphous InGaZnO₄ with 6.9 OH per nm²", "molecules": ["HCOOH, formic acid", "H₂O, water"], "series": [{"series": "on several surfaces: HCOOH replaces a surface OH with O₂CH, releasing H₂O", "what_changes": "the surface", "here": "amorphous InGaZnO₄ with 6.9 OH per nm²"}, {"series": "on amorphous InGaZnO₄ with 6.9 OH per nm²: HY replaces a surface OH with Y, releasing H₂O", "what_changes": "the molecule HY", "here": "HCOOH"}], "method": {"slab": "The slab was cut from a glass that the learned potential PET-MAD-S 1.6 quenched from the melt, and that r²SCAN+rVV10 relaxed to zero stress. Its lower part is held, and carries three split water molecules. That potential placed the water, and annealed the slab, and r²SCAN+rVV10 then chose among several forms. This is one patch of 1.2 nm² of one glass, whose sites differ from each other and from other patches'. For this record DFT relaxed all but the 49 held atoms of the slab's 105 (Ga₁₂In₁₂Zn₁₂H₁₄O₅₅), in a periodic cell of 10.83 by 10.76 Å at 88° (1.16 nm²) that is 27.5 Å high. Any DFT that went into making the slab beforehand, as for its lattice constants, was done in our DFT code, another plane-wave PAW code.", "dft": "Plane-wave PAW DFT in VASP 6.6.1, with a cutoff of 500 eV, the Γ point alone, Gaussian smearing of 0.01 eV and a dipole correction. Each gas is one molecule in a box, at the same cutoff. The PAW datasets are VASP's C_GW_new, Ga_d, H_GW, In_d, O_GW_new and Zn_GW, whose projectors are applied in real space on slabs. Structures were converged on r²SCAN+rVV10's own forces, to 0.03 eV/Å unless a doubt says otherwise, by our optimiser, in which a learned potential only chooses the next point. Each energy is then a single point from a fresh start, with its total moment held at a whole number. Where a closed shell on a slab had orbitals that polarise easily, or a narrow gap, a start with opposed moments was tried too, and a triplet if that won, if the gap was narrow or, in r²SCAN+rVV10, if one atom had filled and empty levels close together. A molecule with a small gap was tried at other total moments. Other methods began from r²SCAN+rVV10's moments, and on a slab kept an open shell's total. The lowest state is given, and that search can miss a lower one. The values in HSE06-D3(BJ), rev-vdW-DF2 and RPBE are such single points on r²SCAN+rVV10's structures, and not those methods' own minima or saddles. RPBE has no dispersion term, so can put a state that dispersion binds, as it does a large adsorbed molecule, far too high. Short launches in RPBE start each run, seed its spins, and print the charges of r²SCAN+rVV10's orbitals, which they then hold still. Their energies and forces, of which VASP can warn, aren't used.", "search": "Paths were searched with the potential PET-MAD (PET-MAD-S 1.6, learned from r²SCAN without spin), with D3(BJ) added. From 8 choices of reacting atoms it relaxed 224 poses with the bonds half made, tried to climb from 35 of them to saddles, and drove the bonds from 20 other starts, and found 24 paths, repeats included. The choices were of these sorts: in place of an OH bonded to one Ga, with the molecule's hydrogen going straight to the OH; in place of an OH bonded to one Ga, with the acid's other oxygen binding; at a Ga atom bonded to four O, beside an OH bonded to one Ga, with the molecule's hydrogen going straight to the OH; at a Ga atom bonded to four O, beside an OH bonded to one Ga, with the acid's other oxygen binding; at a Zn atom bonded to four O, beside an OH bonded to one Ga, with the molecule's hydrogen going straight to the OH; at a Zn atom bonded to four O, beside an OH bonded to one Ga, with the acid's other oxygen binding. A second learned potential made 173 further searches for saddles and relaxed 200 poses of the adsorbed gas. 9 of the lowest paths were then tried in DFT. The record gives one that runs downhill from the gas if there is one, and otherwise the lowest, preferring those without side reactions. A lower path, or another reaction altogether, may exist. Any barrier between the gas and the path's start wasn't searched for in DFT.", "zero_point_terms": "They are harmonic, from the vibrations of 11 atoms at and around the reacting bonds, with all the others held. Each is for r²SCAN+rVV10's own states, and needn't suit a method whose value is between others. DFT's are from central differences of 0.03 Å, which soften the turning of an X–H, so that a free H₂'s or HF's reads up to about 200i cm⁻¹. "}, "known_errors": ["This sort of step hasn't been checked against measurements. Where 17 of our saddles' energies from the gas were set against experiments, mostly for small molecules on silicon and metals, r²SCAN+rVV10 was off by 0.38 eV on average (70% of their mean size), and too low in 16. On the same structures the error was 0.30 eV (55%) in rev-vdW-DF2, 0.28 eV (51%) in RPBE. These checks, and any counts of repeated searches, are from calculations in our DFT code, another code. On our DFT code's structures for 81 cases, VASP's barriers and energies differed from that code's by a mean 0.016 eV in r²SCAN+rVV10 (1.4% of their mean size), by 0.009 eV or less in HSE06-D3(BJ) and RPBE (under 1%), and by 0.031 eV in rev-vdW-DF2 (3%). In the 38 quickest of 64 cases that were repeated whole, r²SCAN+rVV10's values differed by a median 0.013 eV (1%). But three of those searches ended with another path or site, and had values up to fourfold, or 1.5 eV, apart.", "In 97 random steps of this kind, searched with one potential, a second search with twice the tries found a path more than 0.1 eV lower, or one with no barrier, in 16, where barriers averaged 0.9 eV. Three slower ones hadn't ended, and neither search can find a mechanism that wasn't among its routes.", "In our DFT code, a finer k-mesh moved barriers and reaction energies by under 0.01 eV on average (under 1%), and by 0.17 eV at most.", "Energies are electronic ones, extrapolated to no smearing, with no zero-point, thermal or entropy terms and no spin–orbit coupling. They hold for this slab and coverage, and the slab's size wasn't varied for this case."], "reacting_bonds": {"site_and_mechanism": "in place of an OH bonded to one Ga, with the acid's other oxygen binding", "bonds_to_form": ["H109–O66", "Ga81–O108"], "bonds_to_break": ["O106–H109"], "bonds_free_to_break_or_stay": ["Ga81–O66"]}, "outcome": "No barrier was found along this path. DFT followed it downhill to the reacted state. It starts 0.33 eV below the reactants apart, with the gas's nearest atom 2.3 Å from one of the surface's. The gas can also stay whole, as the adsorbed complex, and the barrier from that is unknown. The path's largest rise is from the path's end to the products apart.", "values": [{"quantity": "barrier from the path's start to its end", "definition": "No saddle was found, in r²SCAN+rVV10. The other methods didn't test that.", "eV": {"r²SCAN+rVV10": 0.0}}, {"quantity": "largest rise", "definition": "Each method's own largest rise from one state to a later one, between the reactants and the products, among the states that it calculated, but for the adsorbed complex. In r²SCAN+rVV10 it's from the path's end to the products apart.", "eV": {"r²SCAN+rVV10": 0.82, "HSE06-D3(BJ)": 0.57, "rev-vdW-DF2": 0.64, "RPBE": 0.0}, "agreement": "The slab's 3 methods with dispersion span 0.25 eV, or 30% of r²SCAN+rVV10's value.", "zero_point_term_to_add_eV": {"r²SCAN+rVV10": -0.13}}, {"quantity": "adsorption energy", "definition": "The energy of the adsorbed complex less that of the reactants apart. It's negative where the gas binds, before it reacts. Places near the reacting sites were searched, and DFT also began from the lowest pose of a separate search over the whole face.", "eV": {"r²SCAN+rVV10": -1.06, "HSE06-D3(BJ)": -0.97, "rev-vdW-DF2": -0.95, "RPBE": -0.41}, "agreement": "The slab's 3 methods with dispersion agree on the sign, and span 0.11 eV, or 10% of r²SCAN+rVV10's value. RPBE, without dispersion, has the same sign as r²SCAN+rVV10.", "zero_point_term_to_add_eV": {"r²SCAN+rVV10": 0.03}}, {"quantity": "reaction energy", "definition": "The energy of the products apart less that of the reactants apart. It's negative where the step releases energy. The surface after was relaxed from this path's end, and may not be in its lowest form.", "eV": {"r²SCAN+rVV10": -0.52, "HSE06-D3(BJ)": -0.52, "rev-vdW-DF2": -0.48, "RPBE": -0.33}, "agreement": "The slab's 3 methods with dispersion agree on the sign, and span 0.04 eV, or 8% of r²SCAN+rVV10's value. RPBE, without dispersion, has the same sign as r²SCAN+rVV10.", "zero_point_term_to_add_eV": {"r²SCAN+rVV10": -0.08}}, {"quantity": "reaction energy before anything leaves", "definition": "The energy of the path's end less that of the reactants apart.", "eV": {"r²SCAN+rVV10": -1.34, "HSE06-D3(BJ)": -1.1, "rev-vdW-DF2": -1.12, "RPBE": -0.21}, "agreement": "The slab's 3 methods with dispersion agree on the sign, and span 0.24 eV, or 18% of r²SCAN+rVV10's value. RPBE, without dispersion, has the same sign as r²SCAN+rVV10.", "zero_point_term_to_add_eV": {"r²SCAN+rVV10": 0.05}}, {"quantity": "desorption energy of what leaves", "definition": "The energy of the products apart less that of the path's end. It includes the surface's relaxation afterwards, and no barrier to it was searched for.", "eV": {"r²SCAN+rVV10": 0.82, "HSE06-D3(BJ)": 0.57, "rev-vdW-DF2": 0.64, "RPBE": -0.12}, "agreement": "The slab's 3 methods with dispersion agree on the sign, and span 0.25 eV, or 30% of r²SCAN+rVV10's value. RPBE, without dispersion, has the opposite sign to r²SCAN+rVV10.", "zero_point_term_to_add_eV": {"r²SCAN+rVV10": -0.13}}], "notes": ["A separate search over sites and conformers found no product of this equation alone that lies more than 0.05 eV below this path's.", "HSE06-D3(BJ)'s exact exchange is on VASP's coarser grid (PRECFOCK = Fast). "], "states": {"about": "All of these are r²SCAN+rVV10's, unless a key names another method. An atom's number is its place in the cell, and a bonded neighbour is any atom within about 1.3 times the sum of the covalent radii, which at a saddle can be a mere contact. Energies count from the surface before the step, with any arriving gas far away. Stiff vibrations are the harmonic ones above 1300 cm⁻¹, of the atoms around the reacting bonds alone. A slab's gap and edges are those of the whole thin slab at its k-points, surface states and underside included, so they aren't the material's own. Where a molecule has no bound empty level, its LUMO is a state of its box. The dipole is the whole cell's, and is positive where its positive end is on top. Bader's charges are from VASP's smooth valence density, in basins that critic2 found, and in tests lay up to 0.23 e from those of our DFT code (about 6% of Si's, and 10% of H's). ", "in_order": [{"state": "the surface before the step", "is": "a minimum", "lengths_Å": {"Ga81–O66": 1.79}, "stiff_vibrations_per_cm": [3694], "bonded_neighbours_Å": {"O66": "H102 0.97, Ga81 1.79", "Ga81": "O66 1.79, O79 1.86, O67 1.87, O69 1.91"}, "bader_charges_e": {"O66": -1.27, "Ga81": 1.87}, "gap_eV": {"r²SCAN+rVV10": 1.87, "HSE06-D3(BJ)": 3.01}, "band_edges_from_the_vacuum_eV": {"r²SCAN+rVV10": {"highest_filled": -5.86, "lowest_empty": -3.99}, "HSE06-D3(BJ)": {"highest_filled": -6.69, "lowest_empty": -3.68}}, "dipole_e_Å": -0.34}, {"state": "the arriving gas", "is": "a molecule of CH₂O₂", "lengths_Å": {"O106–H109": 0.97}, "stiff_vibrations_per_cm": [1392, 1813, 3029, 3675], "bonded_neighbours_Å": {"O106": "H109 0.97, C107 1.34", "O108": "C107 1.20", "H109": "O106 0.97"}, "bader_charges_e": {"O106": -1.19, "O108": -1.2, "H109": 0.64}, "homo_lumo_gap_eV": {"r²SCAN+rVV10": 6.05, "HSE06-D3(BJ)": 7.46}}, {"state": "the adsorbed complex", "is": "a minimum off the path, the lowest that was found with the gas whole, which may lie at another site", "energy_eV": -1.06, "lengths_Å": {"O106–H109": 1.05, "H109–O66": 1.45, "O108–Ga81": 2.78}, "stiff_vibrations_per_cm": [1304, 1388, 1536, 1697, 2310, 3014, 3499], "bonded_neighbours_Å": {"O66": "H102 0.98, Ga81 1.83", "Ga81": "O66 1.83, O79 1.85, O67 1.87, O69 1.88", "O106": "H109 1.05, C107 1.30", "O108": "C107 1.23", "H109": "O106 1.05"}, "bader_charges_e": {"O66": -1.3, "Ga81": 1.9, "O106": -1.24, "O108": -1.25, "H109": 0.68, "sum over the atoms from the gas": -0.05}, "gap_eV": {"r²SCAN+rVV10": 1.86, "HSE06-D3(BJ)": 2.99}, "dipole_e_Å": -0.26}, {"state": "the path's start", "is": "no minimum, but the point from which DFT's free relaxation began, as the potential's search placed it", "energy_eV": -0.33, "lengths_Å": {"H109–O66": 2.34, "Ga81–O108": 4.72, "O106–H109": 0.98, "Ga81–O66": 1.81}}, {"state": "the path's end", "is": "a minimum", "energy_eV": -1.34, "lengths_Å": {"H109–O66": 1.01, "Ga81–O108": 2.18, "O106–H109": 1.6, "Ga81–O66": 1.95}, "stiff_vibrations_per_cm": [1395, 1597, 1649, 2789, 2936, 3007], "bonded_neighbours_Å": {"O66": "H109 1.01, H102 1.02, Ga81 1.95", "Ga81": "O69 1.88, O67 1.89, O79 1.89, O66 1.95, O108 2.18", "O106": "C107 1.24", "O108": "C107 1.29, Ga81 2.18, Ga70 2.24", "H109": "O66 1.01"}, "bader_charges_e": {"O66": -1.35, "Ga81": 1.93, "O106": -1.24, "O108": -1.28, "H109": 0.69}, "gap_eV": {"r²SCAN+rVV10": 1.91, "HSE06-D3(BJ)": 3.04}, "dipole_e_Å": -0.09, "other_bonds_since_the_reactants": "Ga70–O108 formed"}, {"state": "the surface after the step", "is": "a minimum", "lengths_Å": {"Ga81–O108": 1.87}, "stiff_vibrations_per_cm": [1374, 1674, 2981], "bonded_neighbours_Å": {"Ga81": "O67 1.82, O79 1.85, O108 1.87, O69 1.89", "O106": "C107 1.22", "O108": "C107 1.30, Ga81 1.87"}, "bader_charges_e": {"Ga81": 1.9, "O106": -1.23, "O108": -1.22}, "gap_eV": {"r²SCAN+rVV10": 1.83, "HSE06-D3(BJ)": 2.96}, "band_edges_from_the_vacuum_eV": {"r²SCAN+rVV10": {"highest_filled": -5.68, "lowest_empty": -3.86}, "HSE06-D3(BJ)": {"highest_filled": -6.49, "lowest_empty": -3.53}}, "dipole_e_Å": -0.26}, {"state": "the leaving gas", "is": "a molecule of H₂O", "lengths_Å": {"H109–O66": 0.96}, "stiff_vibrations_per_cm": [1629, 3778, 3882], "bonded_neighbours_Å": {"O66": "H109 0.96, H102 0.96", "H109": "O66 0.96"}, "bader_charges_e": {"O66": -1.22, "H109": 0.61}, "homo_lumo_gap_eV": {"r²SCAN+rVV10": 7.2, "HSE06-D3(BJ)": 7.95}}]}, "structures": {"about": "Positions in Å of the reacting groups and the atoms that hold them, with the vacuum along +z. The slab is periodic in its plane, so two bonded atoms may be printed a cell apart. The minima and saddles are r²SCAN+rVV10's.", "the path's start": "O66 7.25 6.16 17.98; O67 8.34 7.88 15.62; O69 10.36 6.68 17.03; Ga70 8.40 3.36 15.05; O79 9.09 4.92 15.70; Ga81 8.51 6.37 16.71; H102 6.68 6.95 17.96; O106 6.25 4.52 20.52; C107 6.63 3.25 20.36; O108 7.60 2.88 19.75; H109 6.87 5.09 20.03; H110 5.92 2.58 20.86", "the path's end": "O66 7.11 6.80 17.75; O67 8.33 7.88 15.45; O69 10.23 6.62 16.99; Ga70 8.43 3.44 15.11; O79 9.19 5.14 15.12; Ga81 8.46 6.28 16.44; H102 6.66 7.70 17.60; O106 5.78 4.61 17.90; C107 6.72 3.88 17.56; O108 7.86 4.29 17.10; H109 6.43 6.07 17.87; H110 6.63 2.79 17.65"}, "run_times": ["search for the step's paths with the learned potential PET-MAD and D3(BJ) (110 atoms): 6,076 s on 16 vCPUs (AMD EPYC).", "first guesses at the step's saddles with the learned potential PET-MAD and D3(BJ) (110 atoms): 398 s on 16 vCPUs (AMD EPYC).", "searches for saddles and their ends with a learned potential, and not DFT, 3 runs (110 atoms): 50 to 170 s each on one shared H100.", "turning groups about their bonds, with no energies: 3 s on 4 vCPUs (AMD EPYC).", "relaxations with a learned potential, and not DFT, 2 runs (107 to 110 atoms): 32 to 37 s each on one shared H100.", "checks of the proposed structures with the learned potential PET-MAD and D3(BJ), 2 runs (110 atoms): 48 to 271 s each on 8 vCPUs (AMD EPYC, Intel Xeon).", "r²SCAN+rVV10 relaxation in VASP, with the learned potential PET-MAD choosing the steps, 11 runs (105 to 110 atoms): 718 to 3,084 s each on 32 vCPUs (AMD EPYC, Intel Xeon).", "r²SCAN+rVV10 single point in VASP, after a rough start in RPBE, 13 runs (105 to 110 atoms): 631 to 1,601 s each on 32 vCPUs (AMD EPYC, Intel Xeon).", "r²SCAN+rVV10 relaxation of a molecule in VASP, with the learned potential PET-MAD choosing the steps, 2 runs (3 to 5 atoms): 141 to 194 s each on 8 vCPUs (AMD EPYC, Intel Xeon).", "r²SCAN+rVV10 single point of a molecule in VASP, after a rough start in RPBE, 2 runs (3 to 5 atoms): 129 to 135 s each on 8 vCPUs (AMD EPYC, Intel Xeon).", "r²SCAN+rVV10 search for saddles and their ends in VASP, with the learned potential PET-MAD choosing the steps (110 atoms): 29,818 s on 32 vCPUs (AMD EPYC).", "search for the lowest product with the learned potential PET-MAD and D3(BJ) (110 atoms): 600 s on 16 vCPUs (AMD EPYC).", "rev-vdW-DF2 single point of a molecule in VASP, after a rough start in RPBE, 2 runs (3 to 5 atoms): 43 to 52 s each on 8 vCPUs (AMD EPYC).", "RPBE single point of a molecule in VASP, after a rough start in RPBE, 2 runs (3 to 5 atoms): 22 to 28 s each on 8 vCPUs (AMD EPYC).", "HSE06-D3(BJ) single point of a molecule in VASP, after a rough start in RPBE, 2 runs (3 to 5 atoms): 34 to 42 s each on 8 vCPUs (AMD EPYC).", "rev-vdW-DF2 single point in VASP, after a rough start in RPBE, 4 runs (105 to 110 atoms): 678 to 871 s each on 16 vCPUs (AMD EPYC, Intel Xeon).", "RPBE single point in VASP, after a rough start in RPBE, 4 runs (105 to 110 atoms): 565 to 1,014 s each on 16 vCPUs (AMD EPYC).", "HSE06-D3(BJ) single point in VASP, after a rough start in RPBE, 4 runs (105 to 110 atoms): 1,147 to 1,586 s each on 32 vCPUs (AMD EPYC, Intel Xeon).", "r²SCAN+rVV10 force constants by finite differences in VASP, 4 runs (105 to 110 atoms): 5,266 to 12,548 s each on 32 vCPUs (AMD EPYC, Intel Xeon).", "r²SCAN+rVV10 force constants by finite differences in VASP, 2 runs (3 to 5 atoms): 475 to 828 s each on 8 vCPUs (AMD EPYC)."]}